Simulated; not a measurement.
{"formula": "AgZnF3", "space_group": "R-3", "property": "orbital make-up of the electronic states", "method": {"name": "r²SCAN, with Löwdin's projections of the states", "program": "our DFT code", "known_error": "In our tests on 61 crystals, our DFT code and VASP agreed within 0.05 eV on a centre and 1 point on a share nine times in ten, but another choice of orbitals often changes a share by 10 to 60% of itself, and typically moves a centre by 0.1 eV, or by 0.3 for an early metal's d and 0.7 for a metal's p."}, "notes": ["Our DFT code projects the states on free atoms' orbitals, made orthogonal by Löwdin's method, and our own script averages over energy, so counts and shares are approximate.", "A shell's centre is the mean energy of the middle 80% of its filled states, over all its element's atoms, and its marks are the means around their 10% and 90% points. Its count includes its share of the bonds, so a formally empty shell has one too.", "What a shell has below the lowest energy that is counted, as in the 2s bands of N, O and F, is left out, so its count can be short.", "In our tests against measurement (in arXiv:1505.05245 and arXiv:2007.11150), r²SCAN put the d states of Zn and Cd 1.6 to 3.2 eV too high.", "Energies are from the valence-band top, and states are counted down to −12 eV, or −17 for Zn 3d. A shell may have gaps between its marks, so its centre is a mean and needn't be a level. Weight in a distant band can pull a mark far out, and the centre too.", "The shares of the highest filled and the lowest empty state are means over any states that are degenerate with them. Those within 0.3 eV can differ, since a flatter band nearby can outweigh that state.", "The remaining notes are on the crystal's structure and ground state.", "r²SCAN puts Cu's and Ag's filled d levels too high, so such a compound's gap is typically 1 to 2 eV too narrow, and can close."], "caution": "Some of these results are doubtful; see the notes after them.", "values": {"filled_shells": {"Ag 4d": {"electrons_per_atom": 10.0, "centre_eV": -0.8, "lower_mark_eV": -2.5, "upper_mark_eV": -0.2}, "Zn 3d": {"electrons_per_atom": 10.0, "centre_eV": -4.1, "lower_mark_eV": -5.7, "upper_mark_eV": -2.1}, "F 2p": {"electrons_per_atom": 5.8, "centre_eV": -3.93, "lower_mark_eV": -5.8, "upper_mark_eV": -1.6}}, "shares_within_0.3_eV_of_the_valence_band_top_percent": {"Ag 4d": 78, "F 2p": 19, "Zn 3d": 2, "the rest": 1}, "shares_within_0.3_eV_of_the_conduction_band_bottom_percent": {"F 2p": 3, "Ag 4d": 1, "the rest": 96}, "shares_of_the_highest_filled_state_percent": {"Ag 4d": 74, "F 2p": 23, "Zn 3d": 3, "the rest": 1}, "shares_of_the_lowest_empty_state_percent": {"Ag 4d": 1, "the rest": 99}}, "structure": {"cell": {"a": 5.384, "c": 16.433}, "sites": [["Ag", "6c", 0, 0, 0.1438], ["Zn", "6c", 0, 0, 0.3402], ["F", "18f", 0.01, 0.3873, 0.9305]], "relaxed_in": "r²SCAN", "starting_structure": "a calculated one from the Alexandria database"}, "ground_state": {"method": "r²SCAN", "program": "our DFT code", "energy_above_hull_meV_per_atom": 27, "magnetic_order": "none"}, "notes_on_the_results": {"notes": ["The rest of the states lies in shells that aren't named, such as most elements' outer s, or in no orbital, as between the atoms. At the conduction-band bottom it is so large that the named shells are a poor description. Most metals' empty p shells aren't projected on, so their neighbours' counts and shares take in part of that weight.", "The remaining notes are on the crystal's structure and ground state.", "The crystal lies 27 meV per atom above another structure of this formula, one built by analogy in space group R-3c."]}, "run_times": {"this_property": ["Our DFT code, r²SCAN single point with density of states (10 atoms, 6×6×6 k-mesh, 13×13×13 k-mesh for the density of states): 15 s on 16 vCPUs (AMD EPYC)."]}}